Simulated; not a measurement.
{"formula": "Cr4AlB6", "space_group": "Cmmm", "property": "a calculation that gave no result", "of": {"calculation": "a slab", "settings": {"faces": 3, "most_electrons": 2100, "hybrid_electrons": 1200, "states": true, "thickness": 12, "hybrid": false}, "face": "(0 8 1)"}, "method": {"name": "a slab, for the crystal as relaxed in r²SCAN", "program": "dft"}, "notes": ["Those differ slightly, which adds to the error of any difference between the runs, and can by itself fail a check.", "The remaining notes are on the crystal's structure and ground state.", "r²SCAN can give a metal moments that are too large, or that the real one lacks, and can choose the wrong order."], "structure": {"cell": {"a": 2.949, "b": 21.139, "c": 2.996}, "sites": [["Cr", "4i", 0, 0.0764, 0], ["Cr", "4i", 0, 0.3123, 0], ["Al", "2c", 0.5, 0, 0.5], ["B", "4j", 0, 0.1484, 0.5], ["B", "4j", 0, 0.2298, 0.5], ["B", "4j", 0, 0.3951, 0.5]], "relaxed_in": "r²SCAN", "starting_structure": "a calculated one from the Materials Cloud three-dimensional crystals database, as copied in the data set Massive Atomic Diversity"}, "ground_state": {"method": "r²SCAN", "program": "dft", "energy_above_hull_meV_per_atom": 0, "magnetic_order": "ferrimagnetic"}, "notes_on_the_results": {"notes": ["The slab of (0 8 1) gave no values. A run needed more time or memory than it was given."]}, "run_times": {"this_calculation": ["The learned potential PET-OMat, first guess at the structure, which DFT may not use (11 atoms): 10 s on 4 vCPUs (Intel Xeon).", "The learned potential PET-OMat, screening and relaxations of candidate slabs, 4 runs: from 26 s (at most 96 atoms, 1 face) to 2.5 min (at most 96 atoms, 14 faces) on 16 vCPUs (Intel Xeon), summing to 4.2 min.", "r²SCAN relaxation in a fixed cell, with its SCF unconverged (66 atoms, 39 k-points, spin-polarised, cell with vacuum): 19 min on 16 vCPUs (AMD EPYC).", "r²SCAN relaxation in a fixed cell, unfinished (66 atoms, 39 k-points, spin-polarised, cell with vacuum): 5.0 h on 32 vCPUs (AMD EPYC).", "r²SCAN relaxation in a fixed cell, 4 runs (spin-polarised, cell with vacuum): from 20 s (11 atoms, 169 k-points, 5 steps) to 2.4 min (44 atoms, 52 k-points, 7 steps) on 16 vCPUs (AMD EPYC), summing to 5.5 min.", "r²SCAN single point, 7 runs (spin-polarised): from 19 s (11 atoms, 361 k-points, cell with vacuum) to 3.2 min (44 atoms, 114 k-points, cell with vacuum) on 16 vCPUs (AMD EPYC), summing to 9.2 min.", "r²SCAN relaxation in a fixed cell (44 atoms, 52 k-points, spin-polarised, cell with vacuum, 5 steps): 18 min on 16 vCPUs (AMD EPYC).", "r²SCAN single point (44 atoms, 114 k-points, spin-polarised, cell with vacuum): 6.2 min on 16 vCPUs (AMD EPYC).", "Together these used 177 vCPU-hours."]}}